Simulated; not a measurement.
{"formula": "Tl4Nb2O7", "space_group": "P-3m1", "property": "Bader charges", "method": {"name": "r²SCAN+rVV10, with Bader's analysis of the density", "program": "our DFT code", "known_error": "In our tests on over 100 crystals, our DFT code's and VASP's mean charges of an element differed by 0.01 e in the median, and by about 0.3 e at most, in perchlorates, where our DFT code's match a calculation with all the electrons."}, "notes": ["Sites are numbered by element in the order of the structure's list, and are given only where an element's atoms differ by 0.05 e or more.", "A Bader charge is not an oxidation state: in a salt it's usually smaller, and in an alloy it also counts how the atoms share the space.", "Our own script averages the atoms' charges, and gives any maximum of the density on a bond between two like atoms of a non-metal or metalloid to those atoms.", "The values leave out spin–orbit coupling.", "The remaining notes are on the crystal's structure and ground state.", "The gap in r²SCAN+rVV10 is typically 20 to 30% too narrow, by our tests."], "values": {"mean_charges_e": {"Tl": 0.74, "Nb": 2.66, "O": -1.18}, "charges_of_unlike_sites_e": {"Tl1": 0.7, "Tl2": 0.78, "O1": -1.27, "O2": -1.17}, "mean_basin_volumes_Å3": {"Tl": 29.9, "Nb": 11.8, "O": 16.2}}, "structure": {"cell": {"a": 6.131, "c": 7.877}, "sites": [["Tl", "2d", "1/3", "2/3", 0.1034], ["Tl", "2d", "1/3", "2/3", 0.5726], ["Nb", "2c", 0, 0, 0.2443], ["O", "1a", 0, 0, 0], ["O", "6i", 0.1636, 0.8364, 0.3161]], "relaxed_in": "r²SCAN+rVV10", "starting_structure": "a calculated one, made by putting other elements into a structure from the Materials Project or the Crystallography Open Database and relaxing it with the learned potential PET-OMat"}, "ground_state": {"method": "r²SCAN+rVV10", "program": "our DFT code", "energy_above_hull_meV_per_atom": 47, "magnetic_order": "none"}, "run_times": {"this_property": ["Our DFT code, r²SCAN+rVV10 single point with Bader charges (13 atoms, 144 k-points): 25 s on 4 vCPUs (Intel Xeon)."]}}